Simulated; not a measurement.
{"formula": "CuAlSe2", "space_group": "P4_2/m", "property": "spin–orbit splittings at the band edges", "method": {"name": "r²SCAN with spin–orbit coupling", "program": "dft", "known_error": "In our tests on 11 semiconductors with no atom heavier than tellurium, r²SCAN's split-off energies were typically 5% under the measured ones (in Carrier and Wei, arXiv:cond-mat/0403409), while its gaps are usually too narrow, and its spin splittings have had only one test against measurement (Sakano et al., arXiv:1205.3005)."}, "notes": ["The bands, and so the gap, were made self-consistent with spin–orbit coupling, with no atom moved.", "The crystal has an inversion, which with time reversal keeps every level twofold, so no band's spins are split.", "Coordinates of k are in the reciprocal axes of the conventional cell.", "The remaining notes are on the crystal's structure and ground state.", "r²SCAN+rVV10 puts Cu's and Ag's filled d levels too high, so such a compound's gap is typically 0.6 to 1.1 eV too narrow, and can close."], "values": {"r²SCAN_gap_without_the_coupling_eV": 2.57, "r²SCAN_gap_with_the_coupling_eV": 2.56, "valence_top_at": "R", "conduction_bottom_at": "near k = (0.04, 0.09, 0)", "valence_spin_splitting_meV": 0, "valence_spin_splitting_coefficient_α_eV_Å": 0, "conduction_spin_splitting_meV": 0, "conduction_spin_splitting_coefficient_α_eV_Å": 0}, "measured": ["Measured on CuAlSe2 (chalcopyrite, I-42d): band gap 2.67 eV (298 K).", "Measured on CuAlSe2 (I-42d): band gap 2.67 eV (295 K)."], "structure": {"cell": {"a": 5.724, "c": 6.099}, "sites": [["Cu", "2c", 0, 0.5, 0], ["Al", "2e", 0, 0, 0.25], ["Se", "4j", 0.2593, 0.2017, 0]], "relaxed_in": "r²SCAN+rVV10", "starting_structure": "a calculated one from the Open Quantum Materials Database"}, "ground_state": {"method": "r²SCAN+rVV10", "program": "dft", "energy_above_hull_meV_per_atom": 147, "magnetic_order": "none"}, "notes_on_the_results": {"notes": ["Without the coupling, neither edge is a threefold level that lies clear of the other bands, so no split-off energy is given.", "The remaining notes are on the crystal's structure and ground state.", "The crystal lies 147 meV per atom above another structure of this formula, a measured one (COD 1542202) in space group I-42d."]}, "run_times": {"this_property": ["r²SCAN single point, 2 runs (8 atoms): 5 s (48 k-points) and 12 s (200 k-points) on 4 vCPUs (AMD EPYC).", "r²SCAN single point with band energies, 5 runs (8 atoms, 48 k-points): from 7 s (bands at 10 k-points) to 13 s (bands at 63 k-points) on 4 vCPUs (AMD EPYC), summing to 48 s.", "r²SCAN+SOC single point with band energies (8 atoms, 48 k-points, with a search for the band edges over many further k-points): 8 s on 16 vCPUs (AMD EPYC).", "Together these used 6.5 vCPU-minutes."]}}